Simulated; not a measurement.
{"formula": "Mg2SiO4", "space_group": "Fddd", "property": "lattice thermal conductivity", "of": {"temperature_K": 600}, "method": {"name": "the phonons' Boltzmann equation with three-phonon, four-phonon and isotope scattering, and wave-like tunnelling between branches, on forces from r²SCAN", "program": "The DFT code, phono3py 4.13 and FourPhonon 1.3, with our own scripts for the force constants", "known_error": "In our tests near 300 K, some in PBEsol, crystals that were too anharmonic for this method or had imaginary modes came out at 0.3 to 4 times the measured value."}, "notes": ["The crystal is taken as perfectly ordered, and any mixing of its elements on one kind of site, as in a solid solution, would usually lower the conductivity, and greatly if their masses differ widely.", "Wavevectors q are in the reciprocal axes of the conventional cell.", "The remaining notes are on the crystal's structure and ground state.", "The gap in r²SCAN is typically 20 to 30% too narrow, by our tests."], "caution": "Some of these results are doubtful; see the notes after them.", "structure": {"origin_choice": 2, "cell": {"a": 5.826, "b": 9.288, "c": 10.772}, "sites": [["Mg", "16f", 0.125, 0.4319, 0.125], ["Si", "8a", 0.125, 0.125, 0.125], ["O", "32h", 0.0335, 0.2622, 0.4532]], "relaxed_in": "r²SCAN", "starting_structure": "a calculated one from the Alexandria database"}, "values": {"conductivity_W_per_m_K": null}, "ground_state": {"method": "r²SCAN", "program": "dft", "energy_above_hull_meV_per_atom": 96, "magnetic_order": "none"}, "notes_on_the_results": {"notes": ["The conductivity isn't settled, since at 600 K the calculated widths of its phonons are on average 22.1% of their frequencies, counting none as over 100%, and we trust this perturbation theory only up to 8%. Without four-phonon scattering, whose calculated rates are unsure once they are so high, the mean width would be 13.7%. The fitted force constants give no imaginary phonon.", "The solution itself came to 1.97 W/(m K), as a mean over directions. That and the figures below may be far off, and count as no values. In our tests, crystals that were too anharmonic mostly came out at 0.4 to 0.9 times their measured conductivities, but CuI at 4 times. The force constants were fitted to the forces in 100 randomly displaced supercells, with Born charges found by perturbation theory with r²SCAN.", "By direction, the solution came to 1.76 W/(m K) along a, 1.75 along b and 2.40 along c.", "The heat capacity is 3.53 MJ/(m³ K). In displacements as large as classical thermal motion's, the cubic forces are 19% of the harmonic ones. The strongest bonds set that figure, which says little of a loosely held atom. Over all the modes, most of which carry little heat, the phonons' widths are on average 22.1% of their frequencies, and would be 13.7% without four-phonon scattering. Four-phonon collisions make 31% of the scattering of those that carry the heat.", "Half of the heat is carried by phonons below 329 cm⁻¹, and nine tenths below 930, in a spectrum that reaches 1048 and whose widest gap runs from 663 to 859. Half is carried by free paths of over 0.52 nm, in modes that hold 9.4% of the heat capacity. Half is carried by phonons that are faster than 3.2 km/s, and half by those that live longer than 0.17 ps. These medians follow whichever modes still carry the heat, so more scattering can raise them.", "By frequency, in steps of 100 cm⁻¹ from zero, the shares of the heat are 19, 16, 11, 16, 14, 9, 2, 0, 1 and 10%, with 2% above 1000. By branch, counted from the lowest at each wavevector, the first 6 carry 8, 8, 4, 5, 3 and 2%, and the other 36 together 68%.", "These are the 8 modes with the largest shares of the heat on this mesh of 700 wavevectors, each with its number of equivalent wavevectors, its frequency, speed and lifetime, and their joint share: branch 1 at q = (0, 0, 1/5), ×2, 21 cm⁻¹, 3.3 km/s, 13 ps, 2.3%; branch 2 at q = (1/7, 1/5, 1/5), ×8, 70 cm⁻¹, 5.6 km/s, 0.65 ps, 1.2%; branch 4 at q = (0, 1/5, 1/5), ×4, 76 cm⁻¹, 7.9 km/s, 0.61 ps, 1.2%; branch 1 at q = (1/7, 1/5, 0), ×4, 49 cm⁻¹, 4.6 km/s, 1.6 ps, 1.2%; branch 2 at q = (1/7, 0, 0), ×2, 42 cm⁻¹, 4.9 km/s, 1.6 ps, 0.9%; branch 4 at q = (0, 0, 1/5), ×2, 62 cm⁻¹, 9.9 km/s, 0.51 ps, 0.8%; branch 2 at q = (0, 2/5, 1/5), ×4, 76 cm⁻¹, 7.2 km/s, 0.56 ps, 0.8%; branch 2 at q = (1/7, 1/5, 0), ×4, 57 cm⁻¹, 5.0 km/s, 0.85 ps, 0.7%. The modes nearest Γ also stand for the longer waves that the mesh misses, so their shares, and those of the lowest frequencies, depend on the mesh. The four-phonon rates are sampled at random, so the lifetime and share of a mode that is scattered mostly that way can be far off.", "It would be 37% higher without four-phonon scattering, the same with one isotope of each element, and 2% higher by relaxation times. Tunnelling between modes gives 62% of it, or 1.2 W/(m K), which is left out of the shares of the heat above. In grains of 100 nm, whose walls scatter every phonon, it is 1.95 W/(m K), or 99% as much. That includes 1.2 W/(m K) of tunnelling, which was calculated again with the walls' scattering added to the modes' widths. Of the heat in those grains, tunnelling aside, half is carried below 332 cm⁻¹ and nine tenths below 932, and the lowest three branches carry 20%. With tunnelling, the conductivity within such a grain is 1.75 W/(m K) along a, 1.74 along b and 2.37 along c. Tunnelling isn't calculated again for the mean values without four-phonon scattering and with one isotope of each element, but is held at 1.2 W/(m K).", "By the fitted force constants, the lowest optical mode at Γ is 69 cm⁻¹, moving the atoms mostly along a, with 72% of its kinetic energy on Mg and 21% on O; and the lowest mode of the waves that double the cell, at the zone-boundary point q = (0, 0, 1), is 77 cm⁻¹, with 82% of its kinetic energy on Mg and 18% on O. A mode can be low because its atoms are heavy, so these shares needn't show which atom is held most loosely.", "At 600 K its phonons are strongly damped. Heat then also shifts their frequencies, which is left out, and can change the value by a third or more.", "A separate calculation of its harmonic spectrum, by frozen waves, found no imaginary mode at its own wavevectors.", "The remaining notes are on the crystal's structure and ground state.", "The crystal lies 96 meV per atom above another structure of this formula, a measured one (COD 9014297) in space group Pnma."]}, "run_times": {"this_property": ["Drawing of randomly displaced supercells: 2 s on 4 vCPUs (AMD EPYC).", "r²SCAN single point, 60 runs: from 8 s (42 atoms, 6 k-points) to 29 s (56 atoms, 2×2×2 k-mesh) on 4 vCPUs (Intel Xeon), summing to 18 min.", "r²SCAN single point, 44 runs: from 6 s to 17 s (both of those: 70 atoms, 6 k-points) on 16 vCPUs, summing to 6.7 min.", "r²SCAN DFPT permittivity and Born charges with their ground state (14 atoms, 72 k-points, further k-points of its own for the field's response): 14 s on 16 vCPUs (Intel Xeon).", "phono3py and FourPhonon, phonon Boltzmann transport with three-phonon scattering and randomly sampled four-phonon processes, after a fit of force constants to given forces (14 atoms, 700 three-phonon q-points): 4.1 min on 16 vCPUs (Intel Xeon).", "Together these used 4.2 vCPU-hours."]}}